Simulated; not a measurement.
{"material": "amorphous Si₆₇H₃₃ at 2.074 g/cm³", "nominal_atomic_percent": {"H": 33.0, "Si": 67.0}, "how_its_cells_were_made": "Learned potentials (NEPs) cooled 6 melts of about 129 atoms (starting temperature 1900 to 2200 K) at 4.5 to 290 K/ps, at the stated density. Of several coolings of each, the amorphous one of lowest energy was annealed by the learned potential PET-MAD. The amorphous ones were 6 from NEP89. VASP, in r²SCAN+rVV10 without spin, then relaxed each glass's atoms at 0 K. Springs hindered gas molecules from forming while it was hot. The density is an input. So fast a quench leaves far more dangling bonds than a real film has, and the composition may really crystallise or unmix.", "cells": 6, "density": {"method": "It's an input.", "g_per_cm3": 2.07}, "pressure": {"method": "The static pressure at that density, in r²SCAN+rVV10 by our DFT code.", "known_error": "It was within 1.5 GPa of VASP's in 19 films. It depends on the quench, and isn't a prediction of a deposited film's stress.", "gpa": 3.8}, "thermal_conductivity": {"method": "Calculated by the harmonic theory of Allen and Feldman, in r²SCAN+rVV10 without spin, by our plane-wave PAW DFT code. That relaxed each cell's atoms again at its volume, to 0.003 eV/Å, and found its force constants by perturbation theory, at 500 eV and the k-point (¼, ¼, ¼). They were interpolated to 4×4×4 wavevectors, with the long-ranged forces of the Born charges. Those forces are left out in cells 2 and 6, where the filled and empty levels at that k-point, which may be a defect's, lie within 0.5 eV, and the levels there are smeared by 0.05 eV. A mode's diffusivity sums its couplings to the others by the heat flux, and we gave that sum's delta function a Gaussian's standard deviation of 1.1 to 1.2 meV, which is four spacings of the lower half of the modes. The modes have Bose–Einstein statistics, and the structure is frozen at every temperature. Anharmonicity, the long free paths of sound waves, any electrons' heat and a film's interfaces are left out.", "known_error": "It failed its check, and can read far too low. For 17 films of silicon nitride, silicon and carbon at room temperature, it gave a median 0.7 of the measured value, and 0.4 to 1.0 for eight in ten. It told them apart no better than one constant does. Hydrogenated silicon came out at a third of the measured value, and a bulk diamond-like carbon at under a tenth. Three carbon films read 0.8 to 1.5 at room temperature, and 0.4 to 0.9 at 100 K.", "numerical_tests": "In tests on ten networks' cells, more k-points moved the value at 300 K by 1% or less, and the Born charges' forces by up to 3%. Twice the atoms raised silicon's by 11%. VASP's force constants, with our own sum, agreed within about 1% in one cell.", "cautions": ["Some of these results are doubtful; see the notes after them."], "at_300_k_w_per_m_k": 0.551, "its_standard_error_over_the_cells": 0.01, "by_cell_at_300_k_w_per_m_k": {"1": 0.544, "2": 0.521, "3": 0.549, "4": 0.532, "5": 0.577, "6": 0.581}, "thermal_diffusivity_at_300_k_mm2_per_s": 0.314, "by_temperature_w_per_m_k": {"100 K": 0.34, "150 K": 0.433, "200 K": 0.49, "250 K": 0.526, "300 K": 0.551, "400 K": 0.579, "500 K": 0.594, "600 K": 0.602}, "notes_on_the_results": {"cautions": ["In cells 4, 5 and 6, halving or doubling the Gaussian changes the value at 100 K by 10 to 12%."]}}, "minimum_thermal_conductivity": {"method": "Cahill and Pohl's formula, for comparison, with the speeds of sound from Voigt's averages of VASP's r²SCAN+rVV10 elastic constants. For those a learned potential proposed how the ions follow a strain.", "known_error": "For 17 films, the value at 300 K was a median 0.75 of the measured one, and 0.55 to 1.5 for eight in ten. It told them apart no better than one constant does.", "longitudinal_and_transverse_speeds_km_per_s": [6.83, 3.81], "at_300_k_w_per_m_k": 1.1, "at_high_temperature_w_per_m_k": 1.3}, "thermodynamics": {"method": "Our harmonic sums over the same r²SCAN+rVV10 modes of our DFT code, at constant volume.", "known_error": "They weren't checked against measurements. They leave out anharmonicity, expansion, the glass transition and the configurational entropy.", "heat_capacity_j_per_g_k": {"100 K": 0.32, "150 K": 0.496, "200 K": 0.645, "250 K": 0.761, "300 K": 0.847, "400 K": 0.961, "500 K": 1.03, "600 K": 1.08}, "vibrational_entropy_at_300_k_j_per_k_and_mole_of_atoms": 15.9, "zero_point_energy_mev_per_atom": 109.0}, "vibrations": {"method": "Our sums over the same harmonic r²SCAN+rVV10 modes and Allen–Feldman diffusivities of our DFT code, with the cells pooled. A participation ratio is 1 where all atoms share a mode's energy equally.", "known_error": "They weren't checked against measurements. In four cells of various glasses, VASP's wavenumbers agreed within about 5 cm⁻¹ (root mean square). So small a cell describes the lowest band poorly, and overstates a localised mode's participation ratio.", "columns": ["per cent of the modes", "their mean diffusivity in mm²/s", "per cent of the conductivity at 300 K", "their mean participation ratio at Γ", "per cent of the infrared intensity at Γ, by the Born charges of cells 1, 3, 4 and 5"], "by_wavenumber_per_cm": {"0 to 100": [5.1, 0.955, 23.6, 0.36, 0.2], "100 to 200": [19.7, 0.472, 43.9, 0.39, 1.6], "200 to 300": [8.0, 0.308, 10.7, 0.28, 1.3], "300 to 400": [10.0, 0.245, 9.6, 0.32, 1.6], "400 to 500": [17.1, 0.138, 8.0, 0.31, 3.2], "500 to 600": [13.1, 0.065, 2.5, 0.17, 11.5], "600 to 700": [9.3, 0.066, 1.4, 0.08, 31.0], "700 to 800": [3.9, 0.039, 0.3, 0.05, 10.4], "800 to 900": [1.7, 0.01, 0.0, 0.03, 5.3], "900 to 1000": [1.0, 0.005, 0.0, 0.03, 1.6], "1000 to 1100": [0.1, 0.0, 0.0, 0.01, 0.2], "1400 to 1500": [0.1, 0.026, 0.0, 0.01, 3.3], "1900 to 2000": [0.1, 0.002, 0.0, 0.01, 1.5], "2000 to 2100": [1.0, 0.002, 0.0, 0.01, 4.1], "2100 to 2200": [6.9, 0.004, 0.0, 0.02, 15.8], "2200 to 2300": [2.9, 0.004, 0.0, 0.01, 5.3]}}, "dielectric_response": {"method": "Perturbation theory in r²SCAN+rVV10 by our DFT code, on a shifted 2×2×2 mesh, with the ions' part from the harmonic modes at Γ. One soft mode can dominate that part in a cell, so these are medians over cells 1, 3, 4 and 5.", "known_error": "These weren't checked against measurements, and defect levels in a quenched cell's gap can inflate them. In 16 cells the electronic constant was a median 7% above that of a method in VASP, and the static one 11%.", "electronic_dielectric_constant": 11.0, "static_dielectric_constant": 12.4, "mean_born_charges_e": {"H": -0.6, "Si": 0.29}}, "run_times": ["r²SCAN+rVV10 relaxation, perturbation theory with a field and Allen–Feldman sums in our DFT code, 4 runs (128 to 132 atoms): 1,745 to 1,935 s each on 16 vCPUs (AMD EPYC).", "r²SCAN+rVV10 relaxation, perturbation theory and Allen–Feldman sums in our DFT code, 2 runs (128 to 132 atoms): 1,706 to 1,889 s each on 16 vCPUs (AMD EPYC)."]}